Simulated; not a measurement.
{"formula": "Rb2RuO4", "space_group": "Pnma", "property": "surface energy and band edges", "of": {"face": "(0 0 1)", "termination": "Rb, with 2 O at 0.59 Å beneath it as cut"}, "method": {"name": "r²SCAN on a slab, with HSE06 for the band edges that are marked so", "program": "dft", "known_error": "Magnets with a gap are untested, and on ten faces of other crystals ionisation energies were on average 0.8 eV too low in r²SCAN and 0.4 eV off in HSE06, and up to 1.7 and 1.1 too low."}, "notes": ["The slab was started in the crystal's magnetic order, and no other was tried at the face.", "The band edges are the crystal's own, and leave out the face's states in the gap.", "The moments are sizes, for each element's outermost atoms, however deep those lie. Each is within a sphere whose radius is about 0.4 of its atom's shortest bond, so a change in that bond at the face changes the value by that alone.", "The cut breaks 19.9 Rb–O (2.86 to 3.49 Å) bonds per nm², for the two new faces together.", "The slab's atoms weren't shaken in DFT, so any distortion that orders the orbitals at the face may have been missed. In our tests with a U on six faces whose ions have a choice of orbitals, shaking lowered two surface energies, by 12 and 23%.", "The slab is bare and stoichiometric. A learned potential (PET-OMat) chose its cut and starting positions, from which r²SCAN relaxed it, with its middle held. A reconstruction may have been missed.", "The remaining notes are on the crystal's structure and ground state.", "r²SCAN can choose the wrong magnetic order, or give one to a crystal that really has none."], "caution": "The crystal's structure or ground state is in some doubt; see the notes after the results.", "values": {"surface_energy_J_per_m2": 0.23, "ionisation_energy_eV": 3.5, "electron_affinity_eV": 2.14, "ionisation_energy_hse06_eV": 4.52, "electron_affinity_hse06_eV": 1.83, "gap_at_face_eV": 1.27, "filled_surface_states_above_valence_top_eV": 0.1, "tensile_surface_stress_averaged_over_directions_N_per_m": 0.1, "outer_atoms_move_out_from_slab_middle_A": {"Rb": -0.17}, "moment_within_spheres_of_topmost_atoms_μB": {"Ru": 0.8}, "their_moment_within_spheres_in_the_crystal_μB": {"Ru": 0.79}}, "structure": {"cell": {"a": 8.098, "b": 6.219, "c": 11.041}, "sites": [["Rb", "4c", 0.007, 0.25, 0.2045], ["Rb", "4c", 0.342, 0.25, 0.9203], ["Ru", "4c", 0.2811, 0.25, 0.5778], ["O", "4c", 0.1956, 0.25, 0.4291], ["O", "4c", 0.4984, 0.25, 0.5758], ["O", "8d", 0.2024, 0.0182, 0.6513]], "relaxed_in": "r²SCAN", "starting_structure": "a calculated one from the Materials Project", "slab": {"atoms": 112, "thickness_A": 22.1, "surface_cell": {"a": 8.1, "b": 12.44, "gamma": 90.0}}}, "ground_state": {"method": "r²SCAN", "program": "dft", "energy_above_hull_meV_per_atom": 0, "magnetic_order": "antiferromagnetic"}, "notes_on_the_results": {"notes": ["The remaining notes are on the crystal's structure and ground state.", "Learned potentials relaxed some other structures of this formula and put them higher, and DFT didn't calculate them, so one may still be lower.", "Without a U, the gap in r²SCAN of a compound with moments on an open d shell can be several times too narrow.", "The ground state leaves out spin–orbit coupling, which is strong on Ru, and can change or remove the moments, and with them the order and any gap."]}, "run_times": {"this_property": ["The learned potential PET-OMat, first guess at the structure, which DFT may not use (56 atoms): 11 s on 4 vCPUs (AMD EPYC).", "The learned potential PET-OMat, screening and relaxations of candidate slabs, 5 runs: from 9 s (at most 96 atoms) to 23 min (at most 200 atoms, 10 faces) on 16 vCPUs, summing to 36 min.", "r²SCAN relaxation in a fixed cell, 6 runs (4 k-points, spin-polarised, cell with vacuum): from 66 s (56 atoms, 5 steps) to 8.7 min (168 atoms, 8 steps) on 16 vCPUs (AMD EPYC), summing to 28 min.", "r²SCAN single point, 10 runs (spin-polarised, cell with vacuum): from 29 s (56 atoms, 2 k-points) to 6.6 min (168 atoms, 9 k-points) on 16 vCPUs (AMD EPYC), summing to 25 min.", "r²SCAN single point, 3 runs (56 atoms, spin-polarised): from 71 s (12 k-points) to 3.1 min (6 k-points, cell with vacuum) on 4 vCPUs (Intel Xeon), summing to 6.7 min.", "r²SCAN single point, 2 runs (spin-polarised): 80 s (56 atoms, 54 k-points) and 2.0 min (112 atoms, 9 k-points, cell with vacuum) on 16 vCPUs.", "r²SCAN single point with band energies, 5 runs (spin-polarised): from 18 s (56 atoms, 8 k-points, bands at 1 k-point) to 13 min (168 atoms, 9 k-points, bands at 14 k-points, cell with vacuum) on 16 vCPUs (AMD EPYC), summing to 34 min.", "HSE06 single point with band energies (56 atoms, 4 k-points, bands at 3 k-points, spin-polarised): 58 s on 32 vCPUs (AMD EPYC).", "HSE06 single point, 4 runs (spin-polarised, cell with vacuum): from 96 s (56 atoms, 2 k-points) to 30 min (112 atoms, 4 k-points) on 16 vCPUs (AMD EPYC), summing to 61 min.", "r²SCAN relaxation in a fixed cell, 2 runs (4 k-points, spin-polarised, cell with vacuum): 73 s (56 atoms, 7 steps) and 4.0 min (112 atoms, 5 steps) on 16 vCPUs.", "Together these used 52 vCPU-hours.", "These runs were for 4 cuts of its faces together."]}}